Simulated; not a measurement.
{"formula": "PbBiS2F", "space_group": "P4/nmm", "property": "band gap", "method": {"name": "HSE06, without phonons or spin–orbit coupling, but for the values that name the coupling", "program": "dft", "known_error": "In our tests on ten halides of Tl or Pb, HSE06 without spin–orbit coupling missed the measured gap by 0.3 eV on average, either way."}, "notes": ["HSE06's band edges were sought on its k-mesh, at points where the ground state's bands lie at or near their edges, and where its own levels pointed to a narrower gap. So a place that symmetry doesn't fix is usually taken from those bands, and is only rough.", "The change that spin–orbit coupling makes to the gap is from HSE06 made self-consistent with it.", "In our tests on five halides of Tl or Pb, HSE06's gap with the coupling was 0.4 to 1.0 eV narrower than the measured one.", "Coordinates of k are in the reciprocal axes of the conventional cell.", "The remaining notes are on the crystal's structure and ground state.", "The ground state's two gaps alone don't show whether spin–orbit coupling has inverted the bands."], "caution": "Some of these results are doubtful; see the notes after them.", "values": {"band_gap_eV": 1.46, "gap_type": "indirect, but nearly direct", "valence_top_at": "near k = (0.45, 0, 0.5)", "conduction_bottom_at": "near k = (0.48, 0, 0.49)", "least_direct_gap_eV": 1.47, "least_direct_gap_at": "near k = (0.48, 0, 0.49)", "band_gap_with_spin_orbit_eV": 0.81, "gap_type_with_spin_orbit": "direct, or nearly so", "least_direct_gap_with_spin_orbit_eV": 0.81}, "structure": {"origin_choice": 2, "cell": {"a": 4.025, "c": 13.87}, "sites": [["Pb", "2c", 0.25, 0.25, 0.1103], ["Bi", "2c", 0.25, 0.25, 0.6299], ["S", "2c", 0.25, 0.25, 0.3903], ["S", "2c", 0.25, 0.25, 0.8096], ["F", "2a", 0.75, 0.25, 0]], "relaxed_in": "r²SCAN+rVV10", "starting_structure": "a calculated one, made by putting other elements into a structure from the Materials Project or the Crystallography Open Database and relaxing it with the learned potential PET-OMat"}, "ground_state": {"method": "r²SCAN+rVV10", "program": "dft", "energy_above_hull_meV_per_atom": 5, "band_gap_eV": 1.24, "band_gap_with_spin_orbit_eV": 0.62, "magnetic_order": "none"}, "notes_on_the_results": {"notes": ["At their nearest, the two edges' k-points lie 0.04 Å⁻¹ apart.", "In so narrow a gap the coupling may have inverted the bands, which this calculation doesn't check."]}, "run_times": {"this_property": ["HSE06 single point with band energies, 2 runs (10 atoms, bands at 5 k-points): 21 s (98 k-points) and 24 s (50 k-points) on 16 vCPUs.", "HSE06+SOC single point with band energies (10 atoms, 50 k-points, bands at 3 k-points): 3.0 min on 16 vCPUs (Intel Xeon).", "Together these used 61 vCPU-minutes."]}}